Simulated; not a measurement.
{"material": "Pnma PtGe(101) on P6₃/mmc Ta₄AlC₃(0001)", "family": "joints between two conductors", "design": {"substrate": "Ta4AlC3", "film": "PtGe", "fit": 1}, "method": "One abrupt interface between two stoichiometric slabs in vacuum, at 0 K, with the film strained to the substrate. Indices are on the axes of each space group's standard setting. Each crystal was relaxed beforehand in r²SCAN+rVV10 in VASP. The learned potential PET-MAD ranked its faces and endings, and with D3 chose the arrangement, and but for magnetic metals and some other magnets set the film's thinning and inner displacements and each slab's far face, which DFT holds as they are. r²SCAN+rVV10 in our DFT code (PAW, 480 eV, dipole correction) relaxed up to 6 Å on each side of the interface, and the same atoms of each slab alone, for up to three pairs of endings. The values are those of the pair with the highest work of separation less the cost of its two cuts, which is the potential's less what the bare slabs gain in DFT.", "check_against_measurements": {"summary": "The works were compared with published values for 30 pairs. The 6 pairs of solid elements, whose values rest on estimated surface energies, were 0.27 J/m² off (root mean square), but the 24 of a metal on a carbide, nitride or boride, mostly measured as liquid drops and then raised by 28% (the median by which the solid metals' calculated surface energies exceed their liquids' measured surface tensions), were 1.3 J/m² too high on average, and their differences hardly beat predicting none (1.15 against 1.26 J/m²). The work functions of 41 faces, nearly all of elements, were 0.31 eV off, and 0.11 eV too low on average. Works between other compounds, and the distance, are unchecked. About a fifth of the library was added after this comparison: most of its magnets, ordered alloys and semimetals, every crystal of over 24 atoms, and those with Pr, Nd or a noble gas.", "properties": {"work of separation": {"bar": "missed, with an error in a change of 1.18 J/m², against a bar of 0.45 and 1.44 for predicting no change", "least_change_taken_as_resolved": "1.45 J/m²"}, "contact potential": {"bar": "missed, with an error in a change of 0.41 eV, against a bar of 0.30 and 0.82 for predicting no change", "least_change_taken_as_resolved": "0.45 eV"}}}, "warnings": ["Nothing tests how far the two crystals would react in time, or whether this interface could be grown. Other faces, endings or oxygen contents can give very different values."], "substrate": {"formula": "Ta4AlC3", "space_group": "P6_3/mmc", "lattice_lengths_A": [3.118, 3.118, 24.13], "face": "(0001)", "cells_in_the_ending": 1, "outer_planes_before_relaxing": "Ta, C at 1.2 Å, Ta at 2.5 Å", "on_the_relaxed_bare_face": "each element's outermost atom lies at a depth of 0.0 Å for Ta, 1.2 Å for C and 9.8 Å for Al", "bare_work_function_eV": 4.94}, "film": {"formula": "PtGe", "space_group": "Pnma", "lattice_lengths_A": [5.757, 3.713, 6.092], "face": "(101)", "cells_in_the_ending": 1, "outer_planes_before_relaxing": "Pt₂Ge, Ge at 0.9 Å, Ge at 1.7 Å, Pt₂Ge at 2.5 Å", "on_the_relaxed_bare_face": "each element's outermost atom lies at a depth of 0.0 Å for Ge and 0.3 Å for Pt", "note": "The lattice lengths are the unstrained crystal's, and the bare levels the strained film's.", "bare_work_function_eV": 4.99}, "fit": "3 cells of PtGe(101) on 11 of Ta₄AlC₃(0001), with [10-1] along [5-4-10], in 92.6 Å² and 160 atoms; the film is strained by +2.6% and −3.2% in the plane and +0.3% along its normal", "values": {"work_of_separation_J_per_m2": 4.07, "shortest_distance_across_A": 2.56, "contact_potential_eV": 0.05}, "standard_errors": {"work_of_separation_J_per_m2": 0.04, "contact_potential_eV": 0.04, "shortest_distance_across_A": 0.02}, "definitions": {"work_of_separation_J_per_m2": "The energy to part the interface into two relaxed slabs, with the film still strained.", "shortest_distance_across_A": "The shortest distance between an atom of the substrate and one of the film.", "contact_potential_eV": "The film's work function less the substrate's, on the bare faces that join.", "standard_errors": "Rough allowances for tied endings, a field in a slab, charge in r²SCAN's bands or a semimetal's gap on the k-mesh. They aren't statistical, and leave out the method's own error."}, "search": ["the learned potential PET-MAD, with D3's dispersion, relaxed 64 placings of 4 pairs of endings, and has a work of separation of 4.30 J/m² for this one", "Ta₄AlC₃ ends, before relaxing and in one cell of its face, in Ta, C at 1.2 Å, Ta at 2.5 Å", "PtGe ends, before relaxing and in one cell of its face, in Pt₂Ge, Ge at 0.9 Å, Ge at 1.7 Å, Pt₂Ge at 2.5 Å"], "other_endings": ["in the same DFT with PtGe ending in Ge, Pt₂Ge at 0.8 Å, Pt₂Ge at 2.5 Å, which ranks 0.06 J/m² behind: contact potential +0.13 eV and work of separation 3.98 J/m², with a bare work function of 5.07 eV for PtGe and Pt–Ta nearest across (its joined cell's furthest atom, of Pt, moved 1.40 Å; less sure, for a rearranged joined cell)", "in the same DFT with Ta₄AlC₃ ending in Al, Ta at 2.2 Å, which ranks 0.54 J/m² behind: contact potential +0.56 eV and work of separation 3.56 J/m², with a bare work function of 4.43 eV for Ta₄AlC₃ and Pt–Al nearest across (its joined cell's furthest atom, of Al, moved 0.36 Å)", "another pair of endings ties with the first, in this ranking or in the potential's alone, so its values could have come first"], "bonding": "shortest distance across 2.56 Å (Pt–Ta, the film's atom first); contacts within 1.17 times their covalent radii and 0.7 Å of both atoms' shortest: Pt–Ta 18.4 per nm² at 2.56–3.25 Å, Ge–Ta 13.0 per nm² at 2.65–3.25 Å", "structure": {"cell_A": [[-1.559, 8.102, 0.0], [-10.915, -2.701, 0.0], [0.0, 0.0, 36.0]], "symbols": "Al Ta C Ta C Ta C Ta Al Ta C Ta C Ta C Ta Al Ta C Ta C Ta C Ta Al Ta C Ta C Ta C Ta Al Ta C Ta C Ta C Ta Al Ta C Ta C Ta C Ta Al Ta C Ta C Ta C Ta Al Ta C Ta C Ta C Ta Al Ta C Ta C Ta C Ta Al Ta C Ta C Ta C Ta Al Ta C Ta C Ta C Ta Pt Pt Ge Ge Ge Ge Pt Pt Pt Pt Ge Ge Ge Ge Pt Pt Pt Pt Ge Ge Ge Ge Pt Pt Pt Pt Ge Ge Ge Ge Pt Pt Pt Pt Ge Ge Ge Ge Pt Pt Pt Pt Ge Ge Ge Ge Pt Pt Pt Pt Ge Ge Ge Ge Pt Pt Pt Pt Ge Ge Ge Ge Pt Pt Pt Pt Ge Ge Ge Ge Pt Pt", "substrate_atoms": 88, "positions_from_the_learned_potential_A": [[-7.8, 0.9, 6.51], [-9.36, 0.0, 8.7], [-9.36, 1.8, 9.9], [-7.8, 0.9, 11.18], [-9.35, 0.0, 12.5], [-9.36, 1.78, 13.87], [-7.8, 0.88, 15.21], [-9.39, -0.02, 16.4], [-9.35, 3.6, 6.51], [-10.92, 2.7, 8.7], [-10.92, 4.5, 9.9], [-9.36, 3.6, 11.18], [-10.91, 2.7, 12.51], [-10.88, 4.53, 13.84], [-9.37, 3.58, 15.15], [-11.01, 2.71, 16.26], [-4.68, 0.9, 6.51], [-6.24, 0.0, 8.7], [-6.24, 1.8, 9.9], [-4.68, 0.9, 11.18], [-6.26, 0.01, 12.48], [-6.26, 1.78, 13.85], [-4.68, 0.95, 15.12], [-6.17, -0.03, 16.31], [-6.24, 3.6, 6.51], [-7.8, 2.7, 8.7], [-7.8, 4.5, 9.9], [-6.24, 3.6, 11.18], [-7.81, 2.69, 12.5], [-7.82, 4.47, 13.83], [-6.23, 3.55, 15.11], [-7.78, 2.69, 16.35], [-7.8, 6.3, 6.51], [-9.36, 5.41, 8.7], [-7.8, -0.9, 9.9], [-7.8, 6.3, 11.18], [-9.34, 5.41, 12.5], [-7.8, -0.87, 13.86], [-7.78, 6.3, 15.07], [-9.29, 5.39, 16.33], [-1.56, 0.9, 6.51], [-3.12, 0.0, 8.7], [-3.12, 1.8, 9.9], [-1.56, 0.9, 11.18], [-3.13, 0.01, 12.48], [-3.12, 1.82, 13.83], [-1.55, 0.95, 15.11], [-3.1, -0.03, 16.18], [-3.12, 3.6, 6.51], [-4.68, 2.7, 8.7], [-4.68, 4.5, 9.9], [-3.12, 3.6, 11.18], [-4.69, 2.68, 12.49], [-4.68, 4.46, 13.8], [-3.14, 3.58, 15.12], [-4.65, 2.71, 16.44], [-4.68, 6.3, 6.51], [-6.24, 5.41, 8.7], [-4.68, -0.9, 9.9], [-4.68, 6.3, 11.18], [-6.25, 5.4, 12.5], [-4.71, -0.86, 13.79], [-4.7, 6.32, 14.98], [-6.2, 5.38, 16.17], [-9.35, -1.8, 6.51], [-0.0, 0.0, 8.7], [-10.92, -0.9, 9.9], [-9.36, -1.8, 11.18], [-10.89, -2.68, 12.49], [-10.89, -0.88, 13.86], [-9.31, -1.79, 15.17], [-1.57, 8.09, 16.25], [-10.91, 0.9, 6.51], [-1.56, 2.7, 8.7], [-1.56, 4.5, 9.9], [-10.92, 0.9, 11.18], [-1.55, 2.69, 12.49], [-1.55, 4.46, 13.83], [-10.92, 0.89, 15.18], [-1.59, 2.74, 16.38], [-1.56, 6.3, 6.51], [-3.12, 5.41, 8.7], [-3.12, 7.2, 9.9], [-1.56, 6.3, 11.18], [-3.12, 5.4, 12.49], [-3.11, 7.24, 13.76], [-1.57, 6.32, 15.01], [-3.14, 5.47, 16.14], [-6.51, 4.84, 29.21], [-3.87, 1.18, 29.19], [-5.07, 6.85, 29.49], [-4.3, 3.59, 28.71], [-5.75, 0.92, 27.69], [-6.63, 5.72, 26.96], [-6.18, 3.26, 26.79], [-3.6, -0.36, 26.75], [-5.78, 0.88, 25.17], [-4.75, 5.38, 25.17], [-4.3, 2.96, 25.07], [-3.61, -0.3, 24.3], [-6.62, 5.15, 23.5], [-5.91, 1.89, 22.71], [-5.48, -0.53, 22.63], [-4.45, 4.01, 22.69], [-6.62, 5.26, 21.02], [-3.91, 1.77, 21.11], [-3.63, -0.7, 20.85], [-4.46, 4.06, 20.16], [-6.24, 1.47, 18.65], [-6.87, 6.37, 18.53], [-6.34, 3.92, 18.51], [-4.01, 0.42, 18.6], [-10.15, 3.94, 29.21], [-7.51, 0.28, 29.19], [-8.7, 5.95, 29.49], [-7.94, 2.69, 28.71], [-9.39, 0.02, 27.69], [-10.26, 4.82, 26.96], [-9.81, 2.36, 26.79], [-7.24, -1.26, 26.75], [-9.42, -0.02, 25.17], [-8.39, 4.48, 25.17], [-7.94, 2.06, 25.07], [-7.25, -1.2, 24.3], [-10.25, 4.25, 23.5], [-9.55, 0.98, 22.73], [-9.11, -1.45, 22.64], [-8.1, 3.08, 22.69], [-10.31, 4.28, 21.0], [-7.65, 0.78, 21.01], [-7.26, -1.7, 20.89], [-7.99, 3.2, 20.23], [-9.61, 0.53, 19.26], [-10.61, 5.26, 18.59], [-9.73, 2.91, 18.5], [-7.6, -0.78, 18.56], [-2.87, 5.74, 29.21], [-11.15, -0.62, 29.19], [-12.34, 5.05, 29.49], [-11.57, 1.79, 28.71], [-2.11, 1.82, 27.69], [-2.99, 6.62, 26.96], [-2.54, 4.16, 26.79], [-10.88, -2.16, 26.75], [-2.14, 1.78, 25.17], [-12.02, 3.58, 25.17], [-11.58, 1.16, 25.07], [-10.89, -2.1, 24.3], [-2.98, 6.05, 23.5], [-2.26, 2.81, 22.78], [-1.83, 0.35, 22.65], [-11.74, 2.2, 22.65], [-3.04, 6.14, 20.96], [-11.29, -0.11, 21.07], [-10.91, -2.56, 20.89], [-11.69, 2.27, 20.11], [-2.38, 2.27, 19.09], [-3.26, 7.15, 18.31], [-2.63, 4.63, 18.53], [-11.12, -1.47, 18.57]], "relaxed_positions_A": [[-7.8, 0.9, 6.51], [-9.36, 0.0, 8.7], [-9.36, 1.8, 9.9], [-7.8, 0.9, 11.18], [-9.35, -0.0, 12.52], [-9.36, 1.78, 13.88], [-7.79, 0.89, 15.2], [-9.36, -0.02, 16.39], [-9.35, 3.6, 6.51], [-10.92, 2.7, 8.7], [-10.92, 4.5, 9.9], [-9.36, 3.6, 11.18], [-10.91, 2.7, 12.51], [-10.91, 4.5, 13.84], [-9.37, 3.57, 15.14], [-10.98, 2.69, 16.29], [-4.68, 0.9, 6.51], [-6.24, 0.0, 8.7], [-6.24, 1.8, 9.9], [-4.68, 0.9, 11.18], [-6.25, 0.0, 12.5], [-6.25, 1.79, 13.86], [-4.67, 0.93, 15.12], [-6.19, -0.01, 16.34], [-6.24, 3.6, 6.51], [-7.8, 2.7, 8.7], [-7.8, 4.5, 9.9], [-6.24, 3.6, 11.18], [-7.8, 2.69, 12.51], [-7.81, 4.49, 13.85], [-6.24, 3.57, 15.12], [-7.79, 2.72, 16.36], [-7.8, 6.3, 6.51], [-9.36, 5.41, 8.7], [-7.8, -0.9, 9.9], [-7.8, 6.3, 11.18], [-9.35, 5.41, 12.51], [-7.79, -0.89, 13.87], [-7.78, 6.31, 15.11], [-9.33, 5.39, 16.34], [-1.56, 0.9, 6.51], [-3.12, 0.0, 8.7], [-3.12, 1.8, 9.9], [-1.56, 0.9, 11.18], [-3.12, 0.01, 12.49], [-3.11, 1.82, 13.85], [-1.56, 0.92, 15.14], [-3.12, -0.04, 16.24], [-3.12, 3.6, 6.51], [-4.68, 2.7, 8.7], [-4.68, 4.5, 9.9], [-3.12, 3.6, 11.18], [-4.68, 2.69, 12.51], [-4.68, 4.49, 13.82], [-3.14, 3.59, 15.14], [-4.71, 2.73, 16.4], [-4.68, 6.3, 6.51], [-6.24, 5.41, 8.7], [-4.68, -0.9, 9.9], [-4.68, 6.3, 11.18], [-6.24, 5.4, 12.49], [-4.67, -0.9, 13.81], [-4.69, 6.31, 15.04], [-6.22, 5.38, 16.22], [-9.35, -1.8, 6.51], [-0.0, 0.0, 8.7], [-10.92, -0.9, 9.9], [-9.36, -1.8, 11.18], [-10.9, -2.69, 12.5], [-10.9, -0.9, 13.87], [-9.32, -1.8, 15.16], [-1.56, 8.11, 16.27], [-10.91, 0.9, 6.51], [-1.56, 2.7, 8.7], [-1.56, 4.5, 9.9], [-10.92, 0.9, 11.18], [-1.55, 2.69, 12.5], [-1.55, 4.49, 13.83], [-10.93, 0.89, 15.19], [-1.58, 2.74, 16.38], [-1.56, 6.3, 6.51], [-3.12, 5.41, 8.7], [-3.12, 7.2, 9.9], [-1.56, 6.3, 11.18], [-3.11, 5.39, 12.49], [-3.12, 7.21, 13.79], [-1.57, 6.31, 15.07], [-3.13, 5.45, 16.19], [-6.52, 4.93, 29.27], [-3.89, 1.26, 29.25], [-5.08, 6.94, 29.55], [-4.31, 3.68, 28.77], [-5.76, 1.01, 27.75], [-6.64, 5.81, 27.02], [-6.19, 3.35, 26.85], [-3.62, -0.27, 26.81], [-5.79, 0.96, 25.24], [-4.76, 5.47, 25.23], [-4.31, 3.05, 25.13], [-3.63, -0.21, 24.37], [-6.63, 5.24, 23.56], [-5.93, 1.98, 22.78], [-5.49, -0.43, 22.69], [-4.48, 4.09, 22.68], [-6.63, 5.32, 21.06], [-3.98, 1.76, 21.13], [-3.65, -0.67, 20.89], [-4.47, 4.09, 20.15], [-6.22, 1.45, 18.91], [-6.87, 6.36, 18.59], [-6.4, 3.87, 18.54], [-4.01, 0.45, 18.61], [-10.16, 4.03, 29.27], [-7.53, 0.36, 29.25], [-8.72, 6.04, 29.55], [-7.95, 2.78, 28.77], [-9.4, 0.11, 27.75], [-10.28, 4.91, 27.02], [-9.83, 2.45, 26.85], [-7.26, -1.17, 26.81], [-9.43, 0.06, 25.24], [-8.4, 4.57, 25.23], [-7.95, 2.15, 25.13], [-7.26, -1.11, 24.37], [-10.27, 4.34, 23.56], [-9.58, 1.06, 22.8], [-9.12, -1.36, 22.7], [-8.1, 3.16, 22.73], [-10.33, 4.36, 21.08], [-7.71, 0.8, 21.06], [-7.28, -1.64, 20.93], [-8.04, 3.24, 20.3], [-9.66, 0.6, 19.2], [-10.58, 5.36, 18.68], [-9.74, 3.05, 18.51], [-7.58, -0.69, 18.58], [-2.89, 5.83, 29.27], [-11.16, -0.54, 29.25], [-12.36, 5.14, 29.55], [-11.59, 1.88, 28.77], [-2.12, 1.91, 27.75], [-3.0, 6.71, 27.02], [-2.55, 4.25, 26.85], [-10.9, -2.07, 26.81], [-2.15, 1.86, 25.24], [-12.04, 3.67, 25.23], [-11.59, 1.25, 25.13], [-10.9, -2.01, 24.37], [-2.99, 6.14, 23.56], [-2.29, 2.89, 22.8], [-1.84, 0.47, 22.71], [-11.76, 2.27, 22.67], [-3.07, 6.2, 21.04], [-11.3, -0.09, 21.09], [-10.95, -2.54, 20.91], [-11.66, 2.34, 20.16], [-2.37, 2.32, 19.19], [-3.25, 7.17, 18.43], [-2.6, 4.68, 18.59], [-11.15, -1.48, 18.59]], "largest_force_eV_per_A": 0.039}, "run_times": ["structure search with the learned potential PET-MAD and D3 (160 atoms): 323 s on 16 vCPUs (AMD EPYC).", "r²SCAN+rVV10 relaxation of a slab in our DFT code, 7 runs (72 to 160 atoms): 51 to 697 s each on 16 vCPUs (AMD EPYC).", "r²SCAN+rVV10 single point of a slab in our DFT code (160 atoms): 224 s on 60 vCPUs (Intel Xeon).", "r²SCAN+rVV10 single point of a slab in our DFT code, 6 runs (72 to 160 atoms): 28 to 903 s each on 16 vCPUs (AMD EPYC, Intel Xeon)."]}